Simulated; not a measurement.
{"formula": "K2GaSb2", "space_group": "Pnma", "property": "electric field gradients and quadrupole couplings", "method": {"name": "r²SCAN+rVV10", "program": "dft", "known_error": "In our tests on 74 crystals, 83 quadrupole couplings of various elements lay typically 10% from the measured ones, and within 25% four times in five, though small ones can be far off."}, "notes": ["The gradients are for atoms at rest. Vzz is the tensor's principal value of largest size. A coupling is the size of eQVzz/h, for the isotope's tabulated quadrupole moment Q (Stone, IAEA, INDC(NDS)-0833, 2021). A site's number counts its element's sites in the structure's order.", "Spin–orbit coupling is left out, which can move the gradients at and beside Sb. In our tests it moved some heavy elements' by next to nothing, and Bi's in Bi₂Se₃ by over half.", "The remaining notes are on the crystal's structure and ground state.", "The gap in r²SCAN+rVV10 is typically 20 to 30% too narrow, by our tests."], "caution": "Some of these results are doubtful; see the notes after them.", "structure": {"cell": {"a": 15.055, "b": 10.28, "c": 9.085}, "sites": [["K", "8d", 0.0159, 0.0275, 0.2269], ["K", "8d", 0.2338, 0.5299, 0.5906], ["Ga", "4c", 0.0941, 0.25, 0.5843], ["Ga", "4c", 0.3209, 0.25, 0.7766], ["Sb", "4c", 0.1517, 0.25, 0.8501], ["Sb", "4c", 0.2016, 0.25, 0.3646], ["Sb", "4c", 0.3714, 0.25, 0.504], ["Sb", "4c", 0.4309, 0.25, 0.9984]], "relaxed_in": "r²SCAN+rVV10", "starting_structure": "a calculated one from the Materials Project"}, "values": {"sites": {"K1": {"Vzz_1e21_V_per_m2": 0.82, "asymmetry": 0.68, "isotope": "39K", "quadrupole_coupling_size_MHz": 1.2, "highest_NQR_line_MHz": 0.642}, "K2": {"Vzz_1e21_V_per_m2": 1.06, "asymmetry": 0.84, "isotope": "39K", "quadrupole_coupling_size_MHz": 1.55, "highest_NQR_line_MHz": 0.86}, "Ga1": {"Vzz_1e21_V_per_m2": 13.9, "asymmetry": 0.05, "isotope": "69Ga", "quadrupole_coupling_size_MHz": 57.6, "highest_NQR_line_MHz": 28.8}, "Ga2": {"Vzz_1e21_V_per_m2": 12.9, "asymmetry": 0.09, "isotope": "69Ga", "quadrupole_coupling_size_MHz": 53.4, "highest_NQR_line_MHz": 26.8}, "Sb1": {"Vzz_1e21_V_per_m2": 12.3, "asymmetry": 0.95, "Vzz_axis": "at 57° to its shortest bond (to Ga)", "isotope": "121Sb", "quadrupole_coupling_size_MHz": 162, "highest_NQR_line_MHz": 43.1}, "Sb2": {"Vzz_1e21_V_per_m2": 31.1, "asymmetry": 0.69, "Vzz_axis": "at 63° to its shortest bond (to Ga)", "isotope": "121Sb", "quadrupole_coupling_size_MHz": 408, "highest_NQR_line_MHz": 114}, "Sb3": {"Vzz_1e21_V_per_m2": 30.3, "asymmetry": 0.73, "Vzz_axis": "at 65° to its shortest bond (to Ga)", "isotope": "121Sb", "quadrupole_coupling_size_MHz": 398, "highest_NQR_line_MHz": 110}, "Sb4": {"Vzz_1e21_V_per_m2": 16.6, "asymmetry": 0.71, "Vzz_axis": "at 38° to its shortest bond (to Ga)", "isotope": "121Sb", "quadrupole_coupling_size_MHz": 218, "highest_NQR_line_MHz": 60.4}}}, "ground_state": {"method": "r²SCAN+rVV10", "program": "dft", "energy_above_hull_meV_per_atom": 0, "magnetic_order": "none"}, "notes_on_the_results": {"notes": ["By Löwdin's projections, Sb2's p orbital along the axis of Vzz holds 1.00 electrons, and the two across it 1.44 each on average; Sb3's p orbital along the axis of Vzz holds 0.96 electrons, and the two across it 1.41 each on average; Sb4's p orbital along the axis of Vzz holds 1.08 electrons, and the two across it 1.43 each on average. These counts move charge from anions to cations, so they compare only between sites with like neighbours, and to about 0.03 electron. In our tests such counts followed large changes of a gradient, but not always those of about 10%.", "Where the asymmetry is near 1, Vzz's sign and axis say little."]}, "run_times": {"this_property": ["r²SCAN+rVV10 single point with electric field gradients (40 atoms, 36 k-points): 32 s on 16 vCPUs (AMD EPYC).", "r²SCAN+rVV10 single point (40 atoms, 36 k-points): 61 s on 16 vCPUs (AMD EPYC).", "Together these used 25 vCPU-minutes."]}}